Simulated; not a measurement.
{"formula": "Y2RhIr3", "space_group": "R-3m", "property": "Bader charges", "method": {"name": "r²SCAN, with Bader's analysis of the density", "program": "our DFT code", "known_error": "In our tests on over 100 crystals, our DFT code's and VASP's mean charges of an element differed by 0.01 e in the median, and by about 0.3 e at most, in perchlorates, where our DFT code's match a calculation with all the electrons."}, "notes": ["A Bader charge is not an oxidation state: in a salt it's usually smaller, and in an alloy it also counts how the atoms share the space.", "Our own script averages the atoms' charges, and gives any maximum of the density on a bond between two like atoms of a non-metal or metalloid to those atoms.", "Electrons between the atoms, as in an electride, count as an atom's unless the density has a maximum there.", "The values leave out spin–orbit coupling."], "structure": {"cell": {"a": 5.324, "c": 13.03}, "sites": [["Y", "6c", 0, 0, 0.3756], ["Rh", "3a", 0, 0, 0], ["Ir", "9d", 0.5, 0, 0.5]], "relaxed_in": "r²SCAN", "starting_structure": "a calculated one from the Alexandria database"}, "values": {"mean_charges_e": {"Y": 1.72, "Rh": -0.61, "Ir": -0.94}, "mean_basin_volumes_Å3": {"Y": 14.1, "Rh": 17.8, "Ir": 20.2}}, "ground_state": {"method": "r²SCAN", "program": "our DFT code", "energy_above_hull_meV_per_atom": 0, "magnetic_order": "none"}, "run_times": {"this_property": ["Our DFT code, r²SCAN single point with Bader charges (6 atoms, 1,024 k-points): 15 s on 4 vCPUs (AMD EPYC)."]}}